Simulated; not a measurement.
{"formula": "Na2InVBr6", "space_group": "P1", "property": "effective masses", "method": {"name": "r²SCAN+U+rVV10 without spin–orbit coupling or phonons, as the bare bands' conductivity masses, averaged over each edge's carriers at 300 K", "program": "The DFT code and BoltzTraP2 26.3.1", "known_error": "We have no test on magnets, whose masses depend strongly on the functional and the U."}, "notes": ["A carrier's mass is the harmonic mean over directions.", "The distance to the next band is the least at one k-point, among the states within 0.1 eV of the edge.", "Spin–orbit coupling on its heavy atoms can change the masses markedly.", "The moments are held in their order, which a real crystal may have lost at 300 K. Another order, even of nearly the same energy, can halve or double a heavy mass.", "These masses can depend strongly on the U, and with the same U two codes differed by a quarter in one of our tests. Real carriers in such a crystal may hop as small polarons, which are left out.", "The remaining notes are on the crystal's structure and ground state.", "In our tests on five chlorides and bromides, the gap in r²SCAN with a U was up to 1.5 eV too narrow.", "r²SCAN+U+rVV10 can choose the wrong magnetic order, or give one to a crystal that really has none.", "With a U, an order of the d orbitals can distort a crystal far more than it really does."], "caution": "Some of these results are doubtful; see the notes after them.", "structure": {"cell": {"a": 7.168, "b": 7.198, "c": 7.751, "alpha": 62.6, "beta": 62.89, "gamma": 60.27}, "sites": [["Na", "1a", 0, 0, 0], ["Na", "1a", 0.4771, 0.4787, 0.5643], ["In", "1a", 0.1874, 0.1848, 0.4372], ["V", "1a", 0.6706, 0.6695, 0.9901], ["Br", "1a", 0.0389, 0.7427, 0.773], ["Br", "1a", 0.2928, 0.6145, 0.2271], ["Br", "1a", 0.4492, 0.0335, 0.7699], ["Br", "1a", 0.6176, 0.8604, 0.2278], ["Br", "1a", 0.7513, 0.4462, 0.7672], ["Br", "1a", 0.858, 0.2925, 0.229]], "relaxed_in": "r²SCAN+U+rVV10 (U = 1 eV on V)", "starting_structure": "a calculated one from the Alexandria database"}, "values": {"electron_mass_mₑ": 2.9, "electron_masses_by_direction_mₑ": {"at 12° from [1−11]": 1.4, "at 5° from [1−1−1]": 3.8, "at 8° from [11−1]": 16}, "electron_density_of_states_mass_mₑ": 3.3, "effective_density_of_conduction_states_at_300_K_per_cm3": 1.5e+20, "distance_to_the_next_conduction_band_of_its_spin_eV": 1.26, "hole_mass_mₑ": 2.2, "hole_masses_by_direction_mₑ": {"at 22° from [1−10]": 1.2, "at 14° from [011]": 3.3, "at 15° from [11−1]": 5.0}, "hole_density_of_states_mass_mₑ": 2.5, "effective_density_of_valence_states_at_300_K_per_cm3": 9.9e+19, "distance_to_the_next_valence_band_of_its_spin_eV": 0.04}, "ground_state": {"method": "r²SCAN+U+rVV10", "program": "dft", "energy_above_hull_meV_per_atom": 125, "magnetic_order": "antiferromagnetic", "kind_of_order_is_decided_in_this_method": false}, "notes_on_the_results": {"notes": ["The gap of these bands, 0.47 eV, is well under HSE06's, 1.36, but HSE06 can overstate the gaps of such compounds, so either may be the nearer.", "The real crystal may be a metal, without these band edges.", "The magnetic cell is twice as large as the crystal's primitive cell. That folds the bands, so the next band can be the same one, brought from another wavevector.", "The remaining notes are on the crystal's structure and ground state.", "The crystal's structure is within 0.1 Å of space group R3.", "The crystal's relaxation began in space group R3 with 10 atoms in the primitive cell, and didn't keep that symmetry.", "The magnetic order is undecided, since the lowest states are too close to rank with confidence. The spins lie 7.2 Å or more apart and hardly couple, so they would be paramagnetic at all but the lowest temperatures.", "The gap depends on the order: in r²SCAN+U+rVV10 and on the same k-points, another state, with a net moment of 2.0 μB per formula unit, has a gap that is 0.06 eV narrower."]}, "run_times": {"this_property": ["r²SCAN+U+rVV10 single point with band energies, 5 runs (20 atoms, 72 k-points, spin-polarised): from 90 s (bands at 46 k-points) to 4.0 min (bands at 320 k-points) on 16 vCPUs (Intel Xeon), summing to 16 min.", "BoltzTraP2, band interpolation and Boltzmann transport (20 atoms, 6 bands, 559 irreducible k-points): 5 s on 4 vCPUs (AMD EPYC).", "Together these used 4.3 vCPU-hours."]}}